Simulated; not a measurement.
{"formula": "Na2Ag3F8", "space_group": "P-1", "property": "effective masses", "method": {"name": "r²SCAN without spin–orbit coupling or phonons, as the bare bands' conductivity masses, averaged over each edge's carriers at 300 K", "program": "The DFT code and BoltzTraP2 26.3.1"}, "notes": ["A carrier's mass is the harmonic mean over directions.", "The distance to the next band is the least at one k-point, among the states within 0.1 eV of the edge.", "The moments are held in their order, which a real crystal may have lost at 300 K. Another order, even of nearly the same energy, can halve or double a heavy mass.", "Values are capped at 50 mₑ. A heavier mass is only rough, and the interpolation's noise can make it far too light.", "The remaining notes are on the crystal's structure and ground state.", "r²SCAN can choose the wrong magnetic order, or give one to a crystal that really has none."], "caution": "Some of these results are doubtful; see the notes after them.", "structure": {"cell": {"a": 5.767, "b": 6.497, "c": 6.509, "alpha": 61.89, "beta": 69.58, "gamma": 72.89}, "sites": [["Na", "2i", 0.1435, 0.3024, 0.2676], ["Ag", "1a", 0, 0, 0], ["Ag", "2i", 0.4718, 0.7557, 0.2706], ["F", "2i", 0.0664, 0.8993, 0.3354], ["F", "2i", 0.1094, 0.3274, 0.8972], ["F", "2i", 0.3915, 0.4322, 0.3698], ["F", "2i", 0.4698, 0.9076, 0.8413]], "relaxed_in": "r²SCAN", "starting_structure": "a calculated one from the Alexandria database"}, "values": {"electron_mass_mₑ": 10, "electron_masses_by_direction_mₑ": {"at 19° from b": 4.6, "at 18° from [11−1]": 13, "at 11° from [1−11]": "over 50"}, "electron_density_of_states_mass_mₑ": 10, "effective_density_of_conduction_states_at_300_K_per_cm3": 8.4e+20, "distance_to_the_next_conduction_band_of_its_spin_eV": 0.01, "hole_mass_mₑ": 13, "hole_masses_by_direction_mₑ": {"at 15° from [11−1]": 5.9, "at 24° from [1−11]": 29, "at 15° from [011]": 44}, "hole_density_of_states_mass_mₑ": 9.8, "effective_density_of_valence_states_at_300_K_per_cm3": 7.7e+20, "distance_to_the_next_valence_band_of_its_spin_eV": 0.01}, "ground_state": {"method": "r²SCAN", "program": "dft", "energy_above_hull_meV_per_atom": 57, "magnetic_order": "antiferromagnetic", "kind_of_order_is_decided_in_this_method": false}, "notes_on_the_results": {"notes": ["Electrons: 4.57 mₑ at 19° from b, 13.0 at 18° from [11−1] and 2200 at 11° from [1−11], with a harmonic mean of 10.1. Their density-of-states mass, with all bands and valleys, is 10.4 mₑ. At the edge's own wavevector, the next band of its spin lies 0.23 eV higher. Among the states within 0.1 eV of the edge, that vertical distance falls to about 0.01 eV.", "The gap of these bands, 0.98 eV, is well under HSE06's, 2.72, so their edges may be other states than the real ones, or have other shapes.", "The magnetic cell is twice as large as the crystal's primitive cell. That folds the bands, so the next band can be the same one, brought from another wavevector.", "The remaining notes are on the crystal's structure and ground state.", "The crystal's relaxation began in space group C2/m with 13 atoms in the primitive cell, and didn't keep that symmetry.", "The magnetic order is undecided, since the lowest states are too close to rank with confidence.", "The gap depends on the order: in r²SCAN and on the same k-points, another state, with a net moment of 3.0 μB per formula unit, has a gap that is 0.13 eV narrower.", "Without a U, the gap in r²SCAN of a compound with moments on an open d shell can be several times too narrow."], "on_the_method": {"known_error": "We have no test on magnets or on bands as narrow as its electrons' and holes', whose masses depend strongly on the functional, and whose real carriers often hop as small polarons."}}, "run_times": {"this_property": ["r²SCAN single point with band energies, 7 runs (26 atoms, 256 k-points, spin-polarised): from 79 s (bands at 7 k-points) to 2.9 min (bands at 160 k-points) on 16 vCPUs, summing to 13 min.", "BoltzTraP2, band interpolation and Boltzmann transport (26 atoms, 18 bands, 344 irreducible k-points): 8 s on 4 vCPUs (Intel Xeon).", "Together these used 3.5 vCPU-hours."]}}